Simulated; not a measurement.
{"formula": "ScMg2Ga6", "space_group": "P6/mmm", "property": "electric field gradients and quadrupole couplings", "method": {"name": "r²SCAN", "program": "dft", "known_error": "In our tests on 74 crystals, 83 quadrupole couplings of various elements lay typically 10% from the measured ones, and within 25% four times in five, though small ones can be far off."}, "notes": ["The gradients are for atoms at rest. Vzz is the tensor's principal value of largest size. A coupling is the size of eQVzz/h, for the isotope's tabulated quadrupole moment Q (Stone, IAEA, INDC(NDS)-0833, 2021)."], "caution": "Some of these results are doubtful; see the notes after them.", "structure": {"cell": {"a": 7.659, "c": 3.147}, "sites": [["Sc", "1a", 0, 0, 0], ["Mg", "2c", "1/3", "2/3", 0], ["Ga", "6k", 0.3338, 0, 0.5]], "relaxed_in": "r²SCAN", "starting_structure": "a calculated one from the Alexandria database"}, "values": {"sites": {"Sc": {"Vzz_1e21_V_per_m2": -1.85, "asymmetry": 0.0, "isotope": "45Sc", "quadrupole_coupling_size_MHz": 9.82, "highest_NQR_line_MHz": 2.11}, "Mg": {"Vzz_1e21_V_per_m2": -0.38, "asymmetry": 0.0, "isotope": "25Mg", "quadrupole_coupling_size_MHz": 1.85, "highest_NQR_line_MHz": 0.554}, "Ga": {"Vzz_1e21_V_per_m2": 5.2, "asymmetry": 0.61, "Vzz_axis": "along c", "isotope": "69Ga", "quadrupole_coupling_size_MHz": 21.5, "highest_NQR_line_MHz": 11.4}}}, "ground_state": {"method": "r²SCAN", "program": "dft", "energy_above_hull_meV_per_atom": 63, "magnetic_order": "none"}, "notes_on_the_results": {"notes": ["By Löwdin's projections, Ga's p orbital along the axis of Vzz holds 0.76 electrons, and the two across it 0.85 each on average. These counts move charge from anions to cations, so they compare only between sites with like neighbours, and to about 0.03 electron. In our tests an imbalance of under 0.2 electron followed the gradient poorly.", "At Sc and Mg, a coarser mesh of k-points may change the gradient by up to a quarter, or by 0.04 × 10²¹ V/m² where it is small."]}, "run_times": {"this_property": ["r²SCAN single point with electric field gradients (9 atoms, 3,146 k-points): 12 s on 16 vCPUs (AMD EPYC).", "r²SCAN single point with electric field gradients (9 atoms, 1,620 k-points): 23 s on 4 vCPUs (AMD EPYC).", "r²SCAN single point (9 atoms, 784 k-points): 27 s on 4 vCPUs (AMD EPYC).", "Together these used 6.5 vCPU-minutes."]}}